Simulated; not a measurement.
{"formula": "Pd8Bi4Se", "space_group": "Pmm2", "property": "optical response and colour of a metal", "method": {"name": "r²SCAN", "program": "dft", "known_error": "In our tests on 21 metals, its reflectance near 633 nm missed the measured one by 4 percentage points in the median, but by 19 to 28 in copper, TiN and AuAl₂, and in an earlier test by 38 in VN."}, "notes": ["The spectrum is that of independent particles, without local fields or spin–orbit coupling. The free electrons' damping isn't calculated, but taken as 0.1 eV. The transitions between bands are smeared by 0.1 eV, and their lifetimes, which would smooth peaks and dips, are left out.", "A reflectance is a flat surface's at normal incidence, and the colour is that of its mirror reflection in daylight. They and ε are means over polarisations. The film is free-standing and has that mean ε, and the sunlight is AM1.5G. The sphere is far smaller than the wavelength, and a value for a range is a mean over photon energy.", "The lowest plasmon is taken as the first energy at which ε₁ rises through zero with an ε₂ under 2, or under 5 if that zero is sharp. The strongest peak of energy loss can lie far higher. Over 8 eV ε₁ often grazes zero, so the plasmon can be many eV wide, and another zero could have counted. Its energy hasn't been tested against measurement."], "structure": {"cell": {"a": 3.957, "b": 4.23, "c": 15.066}, "sites": [["Pd", "1a", 0, 0, 0], ["Pd", "1a", 0, 0, 0.2901], ["Pd", "1b", 0, 0.5, 0.1274], ["Pd", "1b", 0, 0.5, 0.7294], ["Pd", "1c", 0.5, 0, 0.4356], ["Pd", "1c", 0.5, 0, 0.7308], ["Pd", "1d", 0.5, 0.5, 0.2794], ["Pd", "1d", 0.5, 0.5, 0.5754], ["Bi", "1a", 0, 0, 0.5985], ["Bi", "1b", 0, 0.5, 0.4121], ["Bi", "1c", 0.5, 0, 0.1559], ["Bi", "1d", 0.5, 0.5, 0.9712], ["Se", "1a", 0, 0, 0.8331]], "relaxed_in": "r²SCAN", "starting_structure": "a calculated one from the Alexandria database"}, "values": {"unscreened_plasma_energy_of_free_electrons_eV": 3.19, "least_unscreened_plasma_energy_over_polarisations_eV": 1.82, "polarisation_of_plasmon_and_onset": "along a", "lowest_plasmon_eV": 13.13, "interband_onset_eV": null, "reflectance_percent": {"450 nm": 55, "550 nm": 59, "633 nm": 62, "650 nm": 62}, "permittivity_at_633_nm": {"ε1": -7.1, "ε2": 21}, "interband_ε2": {"0.5 eV": 101, "0.75 eV": 70, "1 eV": 50, "1.25 eV": 39, "1.5 eV": 27, "2 eV": 20, "3 eV": 12, "5 eV": 6.9}, "plasmonic_quality_−ε1/ε2_at_633_nm": 0.34, "colour_CIELAB": {"L*": 82, "a*": 0, "b*": 4, "C*": 4}, "sunlight_absorbed_by_an_opaque_piece_percent": 35, "daylight_through_a_10_nm_film_percent": 23, "width_of_hyperbolic_range_eV": 0.0, "absorption_of_a_small_sphere_in_water_um2_per_um3": {"400 to 700 nm": 17, "700 to 1350 nm": 4.3}, "mean_interband_ε2_from_800_to_2500_nm": 54}, "ground_state": {"method": "r²SCAN", "program": "dft", "energy_above_hull_meV_per_atom": 95, "magnetic_order": "none"}, "notes_on_the_results": {"notes": ["The free electrons' plasma energy is 3.19 eV (3.7 along a, 3.7 along b and 1.8 along c). The plasmon is given for light polarised along a, where the crystal conducts best. That polarisation's ε₁ first rises through zero at 11.53 eV, but with an ε₂ of 2.3 that is too damped to count as a plasmon. With such a loss a zero counts only if its width is under a fifth of its energy, and this one's width is more than that energy. The lowest zero that is sharp, or has little loss, is the plasmon at 13.13 eV.", "For light polarised along a, the ε₂ of the transitions between bands is already over 1 at 0.3 eV, the lowest energy that is looked at, so no onset is given. A clear window, in which it stays under 1 just above the plasmon, is looked for only where the plasmon lies under 5 eV.", "At 633 nm, depending on the polarisation, it reflects 66% along a, 59% along b and 60% along c, a contrast of 7 points.", "The absorption of a small sphere of it in water has no strong, clear peak between 0.5 and 5 eV, but rises to 74 μm² per μm³ by 5 eV. The sphere's plasmon needs ε₁ near −3.5 and a small ε₂.", "From 0.3 eV, the lowest energy that is looked at, to 0.78 eV, ε₁ is negative for one polarisation and positive for another. But to count as hyperbolic it has to be larger in size than ε₂ in both, and no such range is 0.05 eV wide. Within that stretch it comes nearest at 0.30 eV, where ε is −127 + 234i along a, −73 + 190i along b and 32 + 150i along c."]}, "run_times": {"this_property": ["r²SCAN single point with independent-particle optics (13 atoms, 224 k-points, 112-point k-mesh for the optics, 226 bands, k·p interpolation between the k-points): 5.8 min on 4 vCPUs (Intel Xeon)."]}}